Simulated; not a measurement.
{"formula": "Na3BiNp2Se6", "space_group": "C2/m", "property": "refractive index and optical absorption", "method": {"name": "r²SCAN+rVV10 by independent particles, moved to HSE06's gap, without excitons, local fields, phonons or spin–orbit coupling", "program": "dft", "known_error": "In our test on PbTe, whose gap spin–orbit coupling nearly closes, this method falsely made it a solar cell of 28% efficiency."}, "notes": ["In a magnet one shift for all transitions is crude, and those within an ion's own shell, which colour many such crystals, are missing. With Bi and Np, spin–orbit coupling could lower the edge by anything from almost nothing to about 1.2 eV, and no value from this spectrum is corrected for that. If p, d or f levels of Bi and Np form a band edge, spin–orbit coupling mixes them, which can brighten a weak or forbidden transition, though not one that parity forbids, and can shrink the spread between polarisations. r²SCAN+rVV10 misplaces the f levels of Np, so the transitions from or to them are unreliable.", "Spin–orbit coupling, which is left out, splits a partly filled f shell, and may change the gap and this spectrum markedly.", "The onsets share the error of HSE06's gap. We have no test on such magnets, and in our tests on four magnetic dioxides of actinides HSE06 missed the measured gap by 0.3 eV on average.", "The remaining notes are on the crystal's structure and ground state.", "A partly filled 5f shell has several states in r²SCAN, and a calculation can end in one that is up to 0.1 eV per atom above the lowest, with another gap and another ranking of the magnetic orders.", "The ground state's moments on neptunium are the spins alone, without the orbital moments that spin–orbit coupling brings. The real moments on neptunium, and their order, may be quite different, or they may vanish.", "r²SCAN puts the filled 5f levels of neptunium too high and the empty ones too low, so the real gap may be much wider than r²SCAN's.", "The ground state's band edges weren't searched for again with spin–orbit coupling, so its gap with that may be too wide. The ground state's two gaps alone don't show whether spin–orbit coupling has inverted the bands.", "With spin–orbit coupling a gap in r²SCAN+rVV10 is usually too narrow, unless the bands are inverted, so it needn't be nearer the real one than the gap without.", "r²SCAN+rVV10 can choose the wrong magnetic order, or give one to a crystal that really has none."], "caution": "Some of these results are doubtful; see the notes after them.", "values": {"refractive_index_at_long_wavelengths": 2.55, "electronic_permittivity": 6.51, "refractive_index_at_589_nm": 2.79, "refractive_index_at_589_nm_by_polarisation": {"nearly perpendicular to the ab plane": 2.55, "along b": 2.8, "at 4° from a": 3.01}, "birefringence_at_long_wavelengths": 0.266, "birefringence_at_589_nm": 0.456, "abbe_number": null, "onset_of_direct_absorption_at_1_per_μm_eV": 2.54, "onset_above_band_gap_eV": 0.14, "onset_of_direct_absorption_at_10_per_μm_eV": 2.61, "direct_absorption_at_589_nm_per_μm": 0, "efficiency_of_an_ideal_solar_cell_0.5_μm_thick_by_direct_absorption_percent": 11.5}, "structure": {"cell": {"a": 7.347, "b": 12.654, "c": 7.288, "beta": 109.37}, "sites": [["Na", "2a", 0, 0, 0], ["Na", "4g", 0, 0.3372, 0], ["Bi", "2d", 0, 0.5, 0.5], ["Np", "4h", 0, 0.1684, 0.5], ["Se", "4i", 0.246, 0, 0.7384], ["Se", "8j", 0.2473, 0.3334, 0.7409]], "relaxed_in": "r²SCAN+rVV10", "starting_structure": "a calculated one from the Alexandria database"}, "ground_state": {"method": "r²SCAN+rVV10", "program": "dft", "energy_above_hull_meV_per_atom": 2, "magnetic_order": "antiferromagnetic", "kind_of_order_is_decided_in_this_method": false}, "notes_on_the_results": {"notes": ["Spin–orbit coupling takes much of r²SCAN+rVV10's gap, so this spectrum, which lacks it, may be far from the real one.", "Every transition is moved up by 1.06 eV, which makes the least direct gap 2.48 eV, as in HSE06. The band gap in HSE06 is 2.39 eV, and without phonons nothing is absorbed between the two.", "The transition across r²SCAN+rVV10's least direct gap is weak: its Kane energy 2|p|²/m is 0.04 eV, as a mean over polarisations. The first transition at that point whose mean Kane energy is 1 eV or more lies 1.73 eV higher.", "Some polarisation reaches 1 per μm at 2.50 eV, and at 2.76 eV all of them do, a spread of 0.26 eV. The first polarisation lies at 5° from a and the last nearly perpendicular to the ab plane, 80° apart.", "Up to 9 eV, the mean ε₂, smoothed by 0.1 eV, has peaks of 3.1 at 3.3 eV, 15 at 5.0 eV and 6.1 at 8.4 eV.", "The mean index rises by 0.4783 from 656 to 486 nm, for an Abbe number of 3.7, which doesn't count, since the crystal absorbs at or near those wavelengths.", "Sunlight (AM1.5G) offers 7.6 mA/cm² above the band gap of 2.39 eV, of which a film 500 nm thick on a mirror, with no reflection at its front, absorbs 6.0 by direct transitions. With only the radiative loss of a perfect absorber with that gap, a film's efficiency would be 11.5%.", "The remaining notes are on the crystal's structure and ground state.", "Its orders lie further apart than couplings of spins could put them, mostly by their fillings of the 5f orbitals, so the order is in doubt."]}, "run_times": {"this_property": ["HSE06 single point with band energies, with its SCF unconverged (24 atoms, 12 k-points, bands at 5 k-points, spin-polarised): 5.2 min on 32 vCPUs (Intel Xeon).", "HSE06 single point with band energies, 2 runs (24 atoms, 12 k-points, bands at 5 k-points, spin-polarised): 12 to 33 min each on 32 vCPUs (Intel Xeon).", "PBEsol+U single point, 2 runs (24 atoms, 4 k-points, spin-polarised): 30 s to 11 min each on 4 vCPUs (Intel Xeon).", "PBEsol+U search for the lowest filling of the orbitals (24 atoms, 4 k-points, spin-polarised, light settings): 7.5 min on 4 vCPUs (Intel Xeon).", "r²SCAN+rVV10 single point with independent-particle optics (24 atoms, 80 k-points, 163 empty bands, k·p interpolation between the k-points, spin-polarised): 45 min on 32 vCPUs (Intel Xeon).", "r²SCAN+rVV10 single point with independent-particle optics (24 atoms, 80 k-points, 1 k-point for the optics, 85 empty bands, spin-polarised): 4.6 min on 16 vCPUs (Intel Xeon).", "Together these used 54 vCPU-hours."]}}